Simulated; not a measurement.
{"formula": "AcMn2O6", "space_group": "P-31m", "property": "magnetocrystalline anisotropy and orbital moments", "method": {"name": "r²SCAN with spin–orbit coupling, by second variation with a local stand-in for r²SCAN's exchange–correlation kernel in the spins' response", "program": "dft", "known_error": "On 20 ferromagnetic metals in our tests, given their measured structures and orders, it had the measured easy direction for 15 and the anisotropy constant within a factor of two for 10, but another order can reverse its sign."}, "notes": ["The finest k-mesh has 3,584 points, with 73 empty bands and a smearing of 0.1 eV.", "The remaining notes are on the crystal's structure and ground state.", "r²SCAN+U can choose the wrong magnetic order, or give one to a crystal that really has none."], "caution": "The crystal's structure or ground state is in some doubt; see the notes after the results.", "structure": {"cell": {"a": 4.972, "c": 5.343}, "sites": [["Mn", "2c", "1/3", "2/3", 0], ["Ac", "1b", 0, 0, 0.5], ["O", "6k", 0.3859, 0, 0.1994]], "relaxed_in": "r²SCAN+U (U = 1.7 eV on Mn)", "starting_structure": "a calculated one from the Open Quantum Materials Database"}, "values": {"anisotropy_constant_MJ_per_m3": null}, "ground_state": {"method": "r²SCAN+U", "program": "dft", "energy_above_hull_meV_per_atom": 50, "magnetic_order": "ferromagnetic"}, "notes_on_the_results": {"notes": ["None of the figures below is given as a value, since it is an oxide or a halide that comes out as a metal, which is often false and then spoils the anisotropy.", "Spin–orbit coupling is added to the collinear state by second variation. In r²SCAN the spin moments within atomic spheres are Mn 2.28, O −0.04 μB. This calculation leaves out the U, so its moments and gap differ from the ground state's. The net spin moment gives μ₀M = 0.51 T.", "The spins come out lying in the plane at right angles to c. Along c they cost 0.65 meV per magnetic atom more, so K = −1.82 MJ/m³, to within about 0.03 from the k-points and their smearing.", "Orbital moments within atomic spheres, in second variation, with the spins along c and then along [1 −1 0], and positive where parallel to the atom's spin: Mn −0.021 and −0.020 μB.", "The remaining notes are on the crystal's structure and ground state.", "The Mn ions lie on a symmetry axis and, by a rough count from the net moment, may have their d level partly filled. Uniform strains that split it led to no clearly lower state, but no run started from a Jahn–Teller distortion that alternates from ion to ion. So r²SCAN+U could have missed a gap that needs such a distortion, or an order of the orbitals or charges.", "The crystal comes out as a metal with its U, which suits insulators: a U favours moments, and an order of charges or orbitals that would open a gap can be missed."]}, "run_times": {"this_property": ["r²SCAN single point with force-theorem magnetic anisotropy, 2 runs (9 atoms, 448 k-points, spin-polarised): 32 s and 80 s (3,584-point k-mesh for the non-self-consistent bands) on 16 vCPUs (Intel Xeon).", "pymatgen, Ewald sums of magnetic dipoles: 1 s on 4 vCPUs (AMD EPYC).", "Together these used 30 vCPU-minutes."]}}